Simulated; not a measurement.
{"film": "amorphous Ga–Sn oxide (Ga:Sn = 1:1)", "defect": "an oxygen vacancy", "series": "Oxygen vacancies in amorphous Ga–Sn oxide (Ga:Sn = 1:1), from site to site", "method": "Plane-wave PAW DFT in our DFT code, at the one k-point (¼, ¼, ¼) and at the film's own fixed lattice. r²SCAN found the structures, with the middle of a smooth cutoff at 330 eV in the searches and then at 540 eV. HSE06, DD-PBE0 and HISS are single points at those structures, at 510 eV. DD-PBE0 has 1/ε∞ = 0.279 of exact exchange, by the film's calculated ε∞, and HISS is a double range-separated hybrid. An even number of electrons was relaxed without spin, and then tested for a lower magnetic state in r²SCAN, but in the hybrids only at saddles with a narrow gap. \"HSE06, relaxed\" is no single point, but has each structure converged again in HSE06. At each charge DFT relaxed starting structures about the site, and for a full shell that stayed there a learned potential proposed more. The lowest form at the site was taken, which needn't be the lowest in the cell. Where hops were searched, it then settled, step by step, into any lower minimum that it reaches with its electrons kept, either over less than 0.2 eV or, if that minimum is no hop away, by a way no higher than its lowest hop. Values are for the settled form unless they say otherwise. A vacancy lies at that O site of the perfect film which is left over when all O are matched to those by the least movement, so it can move while trapped electrons stay on some of the same metals. An ionised one often settles at another site, and its main level then includes that move. Annealing, which wasn't done, would let an ionised one find lower sites and the glass close up further about it, and so raise its levels. Where no other start held two electrons, some moved metals or an O by 1 to 3 Å to make room for them, and how fast such a form arises is unknown. A formation energy has the Fermi level at the conduction edge, counts O from ½O₂ and H from ½H₂ at rest, and has Kumagai and Oba's correction for a charge's images. A level (q/q′) is the Fermi level at which those charges tie. Levels are counted from the same method's conduction edge in the perfect cell, with its atoms at rest, so a negative one is in the gap and a positive one in the band. That edge is at Γ, from a 2×2×2 mesh. Electrons that spread over more than a quarter of the atoms are the band's, and give no value. Atoms' shares and charges, lengths and harmonic wavenumbers are r²SCAN's. A free energy adds the ideal gas and three modes for each atom that comes or goes, and no other change in the film's vibrations or edges. To see whether the glass itself had relaxed, each full shell's form was undone, with any missing O put back in the best of up to 25 holes. A form one hop away wasn't, and may include such a gain. It's the end of one of the lowest few hops, and others may end lower. A metal counts as bonded to O and to H within 2.35 and 2.2 Å for Ga and 2.6 and 2.35 Å for Sn. A bond to O is broken or made if it passes that by 0.15 Å on both sides. Coordinates are in Å from the O, the vacant site, the H or the middle of two H.", "film's_making": "The film is modelled by 6 cubic and periodic cells of 154 atoms, with no surface and no hydrogen of their own. They're fully oxidised (Ga at +3, Sn at +4), so no cation dopes them, and they have no carriers. A learned potential cooled each from a melt, at 30 K/ps from 1,900 to 700 K, at no pressure. Its cations began mixed at random, and cells so small can't show whether they would separate. r²SCAN relaxed the cells to zero pressure, though a cube keeps a shear stress, mostly of 1 to 2 GPa, and aged them: it put a vacancy (neutral, and +2) or a proton at each O, or a hydride beside each metal atom, relaxed, undid that and relaxed again, and kept forms that were over 0.04 eV lower with no O–O or metal–metal bond. A wider search can still find lower ones. A sputtered or ALD film isn't made so, and its structure may differ.", "known_errors": "A random sample of defects was repeated, across some tens of amorphous oxides of In or Sn with various other cations. At the same structures, 34 r²SCAN levels differed in VASP by 0.03 eV, and 70 formation energies by 0.05 (root mean squares; 2 and 4% of the gap). From each method's conduction edge, 136 levels lay on average 0.53 eV higher in r²SCAN than in the RPA with G₀W₀'s edge, and 0.38 higher in HSE06 (20 and 14% of G₀W₀'s gap). DD-PBE0's and HISS's differed from the RPA's by 2 and 4% of it (root mean squares), though their gaps are 19 and 23% wider. None of those was a one-electron level, or that of a hydroxyl's own search. The following tests are of the same methods in amorphous In–Ga–Zn oxides, and not in this film. At 34 sites r²SCAN's search was repeated with twice the effort and another seed. Of their 60 forms, 49 kept their energy within 0.05 eV. Seven came out lower, by up to 0.4 eV (about 30% of r²SCAN's gap), and four higher, by up to 0.75. Forms in five compositions were relaxed again in cells eight times as large, in r²SCAN at the lower cutoff and with no new search. Some bare vacancies then gave their electrons to the band, and fell by 0.4 to 1.5 eV (30% of r²SCAN's gap or more), so the small cell can hold forms that a film wouldn't. They were all three neutral ones whose filled level lay within 0.3 eV of the conduction edge, three of 13 from there to 0.7, and seven of nine at +1 within 0.6, but none of 13 deeper forms. With electrons kept at the defect, 39 levels moved by 0.05 eV (root mean square; 4% of that gap), and 81 formation energies by 0.06, but 20 others, in which more than five atoms move over 0.5 Å, by 0.18 (15%). Where the ionised vacancy barely stays at its site, how far it settles depends on the search. ", "lab_check": "Nothing that this method gives for defects in this film has been checked against measurements. Against six measured amorphous oxides with Sn or Mg, HSE06's gaps were on average 31% too narrow, and HISS's and DD-PBE0's 12 and 15% off (root mean squares). What follows is of the same method in oxides of In, Ga and Zn alone. We found no measured thermodynamic level or formation energy of this defect in an amorphous film, so those and their trends with composition are unchecked. In crystalline ZnO, each method makes the vacancy deep, with no stable +1 charge, as is observed. Its filled level's depth there was 32% (1.0 eV) less than its absorption peak's energy in HSE06, which misses our bar of 0.8 eV, and 9 to 11% less in DD-PBE0 and HISS. With no bar set, 53 neutral vacancies' filled levels in amorphous InGaZnO₄ were compared with the mean optical depths of states in two sorts of transistor, which were put down to vacancies only by comparison with DFT. On average HSE06's were 17 and 31% too shallow, DD-PBE0's 36 and 13% too deep, and HISS's within 15%. HSE06's gap of amorphous InGaZnO₄ is 21% under measured ones, and DD-PBE0's and HISS's are 8 to 9% over.", "cell": {"atoms": "Ga28 Sn28 O98", "side_Å": 12.39, "film's_density_g/cm³": 5.95}, "site": "cell 5, site 131 (GaSn2), an O that was chosen at random, apart from its cell's others", "that_O_in_the_perfect_film": {"its_metals_(and_how_many_O_each_has)": "Ga at 1.83 Å (4 O), Sn at 2.02 Å (6 O), Sn at 2.15 Å (5 O)", "Bader_charge_e": -1.3, "electron's_potential_energy_over_the_mean_at_O_eV": 0.2, "atoms_within_3.5_Å_xyz": "O 0.00 0.00 0.00; Ga 0.06 -1.70 -0.68; Sn 0.15 0.86 1.82; Sn -0.16 0.93 -1.93; O 0.53 -0.88 -2.40; O -0.89 2.38 0.80; O -2.05 0.32 -1.70; O 1.02 2.35 -1.27; O -2.49 0.00 1.41; O 1.78 -0.66 2.18; O 2.65 -0.84 -0.83; O 1.04 -2.73 0.50; Ga -3.05 0.63 -0.16; O -1.54 -2.40 -1.28; O 1.59 2.27 1.59; O -0.49 -0.45 3.22"}, "cell's_gap_eV": {"r²SCAN": 1.62, "HSE06": 2.68, "DD-PBE0": 3.68, "HISS": 3.7, "HSE06, relaxed": 2.76}, "calculated_static_permittivity_in_the_correction": 12.2, "charges": [{"charge": "+2", "starting_structures": "29, of which 8 went to another place or bonding", "has_settled_at_another_O_site": {"its_metals_(and_how_many_O_each_has)": "Ga at 1.79 Å (4 O), Ga at 1.83 Å (4 O)", "Bader_charge_e": -1.28, "electron's_potential_energy_over_the_mean_at_O_eV": 0.86}, "from_the_chosen_site_Å": 2.86, "film's_change": {"furthest_move": "O by 1.88 Å", "move_over_0.5_Å": "5 O, 4 Ga and 1 Sn", "bonds_broken": "4 Ga–O", "bonds_made": "3 Ga–O and 2 Sn–O"}, "atoms_within_3.5_Å_xyz": "O 1.67 -0.26 -0.84; Ga 0.35 0.97 -1.68; O -1.15 -0.59 -2.06; O -0.90 2.40 0.21; O 1.47 2.23 -0.66; Ga -1.43 -1.98 1.28; O 1.95 -0.45 1.94; O -0.46 -1.16 2.56; O -2.68 -0.92 0.47; Sn 2.69 0.85 0.59; Sn 0.51 0.51 3.06; O 1.52 2.00 2.03; O -0.50 -3.23 0.24; Ga -2.74 -1.22 -1.35; O -1.33 1.51 2.69; Ga 2.36 -1.57 -1.95; O -0.92 2.21 -2.50; O 0.90 0.43 -3.34", "formation_energy_eV": {"r²SCAN": 1.85, "HSE06": 1.97, "DD-PBE0": 2.84, "HISS": 2.95, "HSE06, relaxed": 2.08}, "of_which_the_images'_correction_in_r²SCAN_eV": 0.42, "formation_energy_at_the_chosen_site,_before_it_settles_eV": {"r²SCAN": 2.49, "HSE06": 2.68, "DD-PBE0": 3.57, "HISS": 3.77, "HSE06, relaxed": 2.83}}, {"charge": "+1", "starting_structures": "5, of which 4 gave electrons to the conduction band", "trapped_electrons": {"of_the_highest_filled_level": "Ga with 3 O has 25% (and gains 0.37 e), Sn with 5 O has 13% (and gains 0.29 e)", "closest_of_those_metals": "Ga–Sn at 3.41 Å, against 3.57 in the perfect film"}, "film's_change": {"furthest_move": "O by 0.30 Å"}, "trapped_electrons'_Kohn–Sham_level_eV": {"r²SCAN": -0.63, "HSE06": -1.1, "DD-PBE0": -1.97, "HISS": -1.64, "HSE06, relaxed": -1.17}, "formation_energy_eV": {"r²SCAN": 4.05, "HSE06": 4.14, "DD-PBE0": 4.65, "HISS": 5.03, "HSE06, relaxed": 4.2}, "of_which_the_images'_correction_in_r²SCAN_eV": 0.12}, {"charge": "0", "starting_structures": "32, of which 8 gave electrons to the conduction band", "trapped_electrons": {"of_the_highest_filled_level": "Sn with 4 O has 17% (and gains 0.73 e), Ga with 3 O has 16% (and gains 0.46 e)", "closest_of_those_metals": "Sn–Ga at 2.71 Å, against 3.57 in the perfect film"}, "film's_change": {"furthest_move": "O by 1.05 Å", "move_over_0.5_Å": "2 O, 1 Ga and 1 Sn", "bonds_broken": "2 Ga–O and 3 Sn–O", "bonds_made": "1 Ga–O and 1 Sn–O"}, "atoms_within_3.5_Å_xyz": "Ga -0.02 -1.40 -0.40; Sn 0.30 0.55 1.45; O -1.55 0.40 -1.52; O 0.57 -0.94 -2.19; O -1.01 2.18 0.78; O 0.96 2.20 -1.09; Sn 0.25 0.99 -2.46; Ga -2.51 1.02 -0.01; O -2.36 -0.02 1.47; O 2.68 -0.78 -0.73; O 1.06 -2.69 0.53; O -1.46 -2.34 -1.15; O 1.53 2.18 1.54; O 1.93 -0.72 2.33; O -0.36 -0.34 3.18", "trapped_electrons'_Kohn–Sham_level_eV": {"r²SCAN": -1.33, "HSE06": -2.02, "DD-PBE0": -2.94, "HISS": -2.71, "HSE06, relaxed": -2.11}, "formation_energy_eV": {"r²SCAN": 3.18, "HSE06": 2.97, "DD-PBE0": 3.04, "HISS": 3.35, "HSE06, relaxed": 2.97}}], "level_(+2/0)_from_the_conduction_edge_eV": {"r²SCAN": 0.67, "HSE06": 0.5, "DD-PBE0": 0.1, "HISS": 0.2, "HSE06, relaxed": 0.45}, "stable_charge_at_the_conduction_edge,_before_any_hop": {"r²SCAN": "+2", "HSE06": "+2", "DD-PBE0": "+2", "HISS": "+2", "HSE06, relaxed": "+2"}, "those_methods_agree_on_it": true, "levels_with_every_charge_at_the_chosen_site_eV": {"(+2/0)": {"r²SCAN": 0.34, "HSE06": 0.15, "DD-PBE0": -0.27, "HISS": -0.21, "HSE06, relaxed": 0.07}, "(+2/+1)": {"r²SCAN": 1.56, "HSE06": 1.47, "DD-PBE0": 1.08, "HISS": 1.26, "HSE06, relaxed": 1.37}, "(+1/0)": {"r²SCAN": -0.87, "HSE06": -1.17, "DD-PBE0": -1.62, "HISS": -1.69, "HSE06, relaxed": -1.23}}, "correlation_energy_U_there,_the_second_electron's_level_less_the_first's_eV": {"r²SCAN": -2.43, "HSE06": -2.64, "DD-PBE0": -2.7, "HISS": -2.95, "HSE06, relaxed": -2.6}, "notes": ["At charge +2, the film doesn't go back once the defect is undone, but in r²SCAN stays 0.18 eV over where it began.", "At charge 0, the film doesn't go back once the defect is undone, but in r²SCAN stays 0.14 eV over where it began."], "note_on_the_runs": "A run of rough relaxations has up to four, with the time of all and the steps of the longest.", "run_times": ["rough r²SCAN relaxations of a search, in our DFT code, 51 runs (153 to 154 atoms): 56 to 2,696 s each on 4 vCPUs (AMD EPYC, Intel Xeon).", "relaxations with a learned potential, and not DFT, 2 runs (153 atoms): 5 to 7 s each on one shared H100.", "r²SCAN relaxation and single point, in our DFT code, 7 runs (153 to 154 atoms): 281 to 936 s each on 8 vCPUs (Intel Xeon).", "single points in HSE06, DD-PBE0, HISS, with the search for lower states, in our DFT code, 4 runs (153 atoms): 37 to 153 s each on one H100.", "HSE06 relaxation and single point, in our DFT code, 4 runs (153 atoms): 25 to 62 s each on one H100.", "the molecule O₂ in each method, in our DFT code (2 atoms): 69 s on one H200.", "r²SCAN force constants by finite differences, in our DFT code (154 atoms): 376 s on 8 vCPUs (Intel Xeon).", "single points in HSE06, DD-PBE0, HISS, with the search for lower states, in our DFT code (154 atoms): 1,121 s on 16 vCPUs (Intel Xeon).", "HSE06 relaxation and single point, in our DFT code (154 atoms): 720 s on 16 vCPUs (Intel Xeon).", "single points in r²SCAN, HSE06, DD-PBE0, HISS, with the search for lower states, in our DFT code (154 atoms): 3,474 s on 32 vCPUs (Intel Xeon).", "single points in HSE06, with the search for lower states, in our DFT code (154 atoms): 32 s on one H100."]}